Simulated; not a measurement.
{"formula": "Y5GaS9", "space_group": "P-1", "property": "band gap under pressure", "method": {"name": "r²SCAN+rVV10, from cells of slightly less and more volume with the shape and atoms relaxed, at 0 K", "program": "dft", "known_error": "In our tests of r²SCAN on nine mostly stiff crystals without moments, the gap's dE/d ln V was on average 1.0 eV from the measured one and its dE/dP 7 meV per GPa, though a soft crystal's error per GPa can be many times that."}, "notes": ["The remaining notes are on the crystal's structure and ground state.", "The gap in r²SCAN+rVV10 is typically 20 to 30% too narrow, by our tests."], "values": {"gap_slope_with_pressure_meV_per_GPa": -64.8, "gap_slope_with_log_volume_eV": 3.37, "least_direct_gap_slope_with_log_volume_eV": 3.28, "hydrostatic_bulk_modulus_GPa": 52.0}, "structure": {"cell": {"a": 7.938, "b": 10.174, "c": 10.308, "alpha": 106.14, "beta": 100.08, "gamma": 101.85}, "sites": [["Y", "2i", 0.0372, 0.1953, 0.4577], ["Y", "2i", 0.1359, 0.8557, 0.2214], ["Y", "2i", 0.2486, 0.4883, 0.0144], ["Y", "2i", 0.3118, 0.8191, 0.8756], ["Y", "2i", 0.3624, 0.1571, 0.7641], ["Ga", "2i", 0.379, 0.5963, 0.474], ["S", "2i", 0.0509, 0.6675, 0.9567], ["S", "2i", 0.0888, 0.9793, 0.813], ["S", "2i", 0.1406, 0.3228, 0.7382], ["S", "2i", 0.1927, 0.659, 0.606], ["S", "2i", 0.2279, 0.0036, 0.4929], ["S", "2i", 0.3323, 0.3528, 0.3995], ["S", "2i", 0.3484, 0.6772, 0.2839], ["S", "2i", 0.4171, 0.9919, 0.1534], ["S", "2i", 0.4812, 0.334, 0.0371]], "relaxed_in": "r²SCAN+rVV10", "starting_structure": "a guess, made by putting other elements into another crystal's structure, and relaxing or resizing it with learned potentials"}, "ground_state": {"method": "r²SCAN+rVV10", "program": "dft", "energy_above_hull_meV_per_atom": 30, "band_gap_eV": 2.23, "magnetic_order": "none"}, "notes_on_the_results": {"notes": ["With 2% less and more volume (steps of 0.02 in ln V), and the shape and atoms relaxed, the pressure changes by +1.08 and −1.00 GPa, which is a bulk modulus of 52.0 GPa. Each 1% of volume changes a by 0.31%, b by 0.30% and c by 0.40%, and the angles too.", "The r²SCAN+rVV10 gap changes by −71 meV when squeezed and by +64 meV when stretched, so dE/d ln V is 3.37 eV and dE/dP is −64.8 meV per GPa.", "The least direct gap changes by −69 meV when squeezed and by +62 meV when stretched, so its dE/d ln V is 3.28 eV and its dE/dP is −63.1 meV per GPa."]}, "run_times": {"this_property": ["r²SCAN+rVV10 relaxation in a fixed cell, 9 runs (30 atoms, 60 k-points): from 39 s (3 steps) to 70 s (4 steps) on 16 vCPUs (AMD EPYC), summing to 8.5 min.", "r²SCAN+rVV10 single point with band energies, 3 runs (30 atoms, 12 k-points, bands at 64 k-points): 18 to 28 s each on 16 vCPUs (AMD EPYC), summing to 72 s.", "Together these used 2.6 vCPU-hours."]}}